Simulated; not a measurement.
{"formula": "Ti2Cr4Al3C3", "space_group": "C2/c", "property": "magnetic ground state among collinear orders", "method": {"name": "r²SCAN", "program": "dft", "known_error": "On metals of V to Ni other than oxides and halides in our tests, it told rightly whether a magnet has a net moment or is an antiferromagnet in 82 of 96, made strong magnets' net moments 14% too large on average, and gave moments to 13 of 22 that have no magnetic order. Its competing phases and elements may have used any of our builds. Put on one zero, their energies agreed within 0.13 meV per atom in nine of ten, but about one magnetic run in fifty ended in another state."}, "notes": ["The moments are spins alone, and a site's is that within a sphere whose radius is about 0.4 of its atom's shortest bond.", "A label such as Cr1 counts that element's sites, in the structure's order.", "r²SCAN puts the magnetic metals Cr, Fe and Co too low in energy beside many of their compounds, so one that has been made can seem unstable, most of all where that element is among its competing phases.", "Plain r²SCAN's moments in the antiferromagnetic metals that we tested were about right where the measured ones are large, but 1 to 2 μB too high where those are about 2 μB or less. Plain r²SCAN also gives moments, small or large, to many metals that have no magnetic order."], "caution": "Some of these results are doubtful; see the notes after them.", "values": {"magnetic_order": "antiferromagnetic", "kind_of_order_is_decided_in_this_method": true, "net_moment_μB_per_formula_unit": 0.0, "site_moments_μB": {"Ti": [0.04, -0.04], "Cr1": [1.31, -1.31], "Cr2": [1.3, -1.3], "Al1": [0.05, -0.05], "Al2": [0.05, -0.05]}, "list_of_orders": [{"order": "the ground state's order (spins opposed in all of the Cr2–Cr2 pairs at 2.64 Å, all of the Cr1–Cr1 pairs at 2.64 Å, none of the Cr1–Cr2 pairs at 4.37 Å and none of the Cr1–Cr1 pairs at 5.26 Å)", "energy_meV_per_magnetic_atom": -45}, {"order": "parallel spins (1.0 μB on Cr)", "energy_meV_per_magnetic_atom": 0}, {"order": "spins opposed in all of the Cr2–Cr2 pairs at 2.64 Å, none of the Cr1–Cr1 pairs at 2.64 Å, none of the Cr1–Cr2 pairs at 4.37 Å and 1/3 of the Cr1–Cr1 pairs at 5.26 Å (1.0 μB on Cr)", "energy_meV_per_magnetic_atom": 1.7}]}, "structure": {"cell": {"a": 8.795, "b": 5.08, "c": 13.211, "beta": 102.93}, "sites": [["Ti", "8f", 0.05, 0.0823, 0.9037], ["Cr", "8f", 0.1098, 0.414, 0.08], ["Cr", "8f", 0.2245, 0.4173, 0.42], ["Al", "4e", 0, 0.523, 0.25], ["Al", "8f", 0.1967, 0.1126, 0.2502], ["C", "4c", 0.25, 0.25, 0], ["C", "8f", 0.0843, 0.2526, 0.5]], "relaxed_in": "r²SCAN", "starting_structure": "a calculated one from the Open Quantum Materials Database"}, "ground_state": {"method": "r²SCAN", "program": "dft", "energy_above_hull_meV_per_atom": 68}, "notes_on_the_results": {"notes": ["By their coarse meshes of k-points, the list's energies can be several meV off.", "Spins are opposed in all of the Cr1–Cr1 pairs at 2.67 Å and in all of the Cr2–Cr2 pairs at 2.67 Å. The spins form (001) layers 2.1 to 4.4 Å apart, two up and two down.", "This is the lowest state found from 55 collinear starts. The list's distances and energies, per Cr, are from rougher runs with fewer k-points, on the structure relaxed from parallel spins. With the two compared states relaxed and with the full k-points, this state lies 53 meV per Cr below parallel spins. The list leaves out further states, from +2.8 up."]}}